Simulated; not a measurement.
{"formula": "TiPd6In5", "space_group": "Cmmm", "property": "orbital make-up of the electronic states", "method": {"name": "r²SCAN, with Löwdin's projections of the states", "program": "our DFT code", "known_error": "In our tests on 61 crystals, our DFT code and VASP agreed within 0.05 eV on a centre and 1 point on a share nine times in ten, but another choice of orbitals often changes a share by 10 to 60% of itself, and typically moves a centre by 0.1 eV, or by 0.3 for an early metal's d and 0.7 for a metal's p."}, "notes": ["Our DFT code projects the states on free atoms' orbitals, made orthogonal by Löwdin's method, and our own script averages over energy, so counts and shares are approximate.", "A shell's centre is the mean energy of the middle 80% of its filled states, over all its element's atoms, and its marks are the means around their 10% and 90% points. Its count includes its share of the bonds, so a formally empty shell has one too.", "Energies are from the Fermi level, and states are counted down to −12 eV, or −17 for Ti 3d, In 5s and In 5p. A shell may have gaps between its marks, so its centre is a mean and needn't be a level. Weight in a distant band can pull a mark far out, and the centre too.", "Densities of states are of both spins, and are converged to about 5%, except beside narrow peaks and in dips. Those at the Fermi level are averaged over about 0.1 eV, so beside a steep edge they take in its tail.", "The rest of the states lies in shells that aren't named, such as most elements' outer s, or in no orbital, as between the atoms. Most metals' empty p shells aren't projected on, so their neighbours' counts and shares take in part of that weight.", "These states are calculated without spin–orbit coupling, which would split In 5p."], "structure": {"cell": {"a": 4.585, "b": 13.753, "c": 6.521}, "sites": [["Ti", "2a", 0, 0, 0], ["Pd", "4l", 0, 0.5, 0.2335], ["Pd", "8n", 0, 0.1611, 0.244], ["In", "2d", 0, 0, 0.5], ["In", "4i", 0, 0.333, 0], ["In", "4j", 0, 0.3349, 0.5]], "relaxed_in": "r²SCAN", "starting_structure": "a calculated one from the Alexandria database"}, "values": {"filled_shells": {"Ti 3d": {"electrons_per_atom": 2.7, "centre_eV": -2.24, "lower_mark_eV": -4.9, "upper_mark_eV": -0.2}, "Pd 4d": {"electrons_per_atom": 9.3, "centre_eV": -3.45, "lower_mark_eV": -4.9, "upper_mark_eV": -2.0}, "In 5s": {"electrons_per_atom": 1.0, "centre_eV": -6.71, "lower_mark_eV": -9.0, "upper_mark_eV": -2.2}, "In 5p": {"electrons_per_atom": 2.2, "centre_eV": -3.73, "lower_mark_eV": -7.5, "upper_mark_eV": -0.6}}, "states_at_the_fermi_level_per_eV_per_atom": 0.4, "mean_states_per_eV_per_atom_in_ranges_from_the_fermi_level": {"−1.5 to 0 eV": 0.47, "−0.3 to 0 eV": 0.44, "0 to 0.3 eV": 0.33, "0 to 1.5 eV": 0.57}, "shares_at_the_fermi_level_percent": {"Ti 3d": 32, "In 5p": 28, "Pd 4d": 25, "In 5s": 7, "the rest": 8}, "states_at_the_fermi_level_per_eV_per_atom_of_its_element": {"Ti 3d": 1.53, "Pd 4d": 0.2, "In 5s": 0.07, "In 5p": 0.27}}, "ground_state": {"method": "r²SCAN", "program": "our DFT code", "energy_above_hull_meV_per_atom": 8, "magnetic_order": "none"}, "notes_on_the_results": {"notes": ["Within 1.5 eV of the Fermi level the density of states, per eV and atom and averaged over about 0.1 eV, is highest (1.09) at +1.05 eV. It stays above half of that from +0.68 to +1.33 eV. Within 1.5 eV of the Fermi level it is lowest (0.20) at the lower end of that range.", "The remaining notes are on the crystal's structure and ground state.", "The crystal's relaxation began in space group P2/m with 12 atoms in the primitive cell, and ended within 0.03 Å of the higher symmetry of space group Cmmm."]}, "run_times": {"this_property": ["Our DFT code, r²SCAN single point with density of states (12 atoms, 240 k-points, 1,500-point k-mesh for the density of states): 63 s on 16 vCPUs (AMD EPYC)."]}}